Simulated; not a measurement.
{"formula": "K2PuCl6", "space_group": "P-1", "property": "effective masses", "method": {"name": "r²SCAN+rVV10 without spin–orbit coupling or phonons, as the bare bands' conductivity masses, averaged over each edge's carriers at 300 K", "program": "The DFT code and BoltzTraP2 26.3.1"}, "notes": ["A carrier's mass is the harmonic mean over directions.", "The distance to the next band is the least at one k-point, among the states within 0.1 eV of the edge.", "A density-of-states mass is that of one band with both spins which would hold as many carriers.", "The moments are held in their order, which a real crystal may have lost at 300 K. Another order, even of nearly the same energy, can halve or double a heavy mass.", "Values are capped at 50 mₑ. A heavier mass is only rough, and the interpolation's noise can make it far too light.", "In reality an actinide's 5f bands are much changed by spin–orbit coupling and by correlation, which are left out, so the figures for any edge that is made of them are only a rough guide.", "Coordinates of k are in the reciprocal axes of the conventional cell.", "The remaining notes are on the crystal's structure and ground state.", "The crystal's structure is within 0.1 Å of space group C2/m.", "A real form can lie above another if it is made at high pressure or temperature. DFT can also misrank two forms, as r²SCAN puts rutile above anatase, and hcp Co above bcc.", "A partly filled 5f shell has several states in r²SCAN, and a calculation can end in one that is up to 0.1 eV per atom above the lowest, with another gap and another ranking of the magnetic orders. An order of the 5f electrons can distort a crystal far more here than it really does: in our tests it strained a cubic one by 3.5%.", "r²SCAN puts the filled 5f levels of plutonium too high and the empty ones too low, so the real gap may be much wider than r²SCAN's, as it was by 1.5 to 2 eV in our tests of three dioxides.", "r²SCAN+rVV10 can choose the wrong magnetic order, or give one to a crystal that really has none."], "caution": "Some of these results are doubtful; see the notes after them.", "structure": {"cell": {"a": 7.044, "b": 7.065, "c": 7.301, "alpha": 90.16, "beta": 118.62, "gamma": 119.75}, "sites": [["K", "2i", 0.487, 0.2503, 0.7214], ["Pu", "1a", 0, 0, 0], ["Cl", "2i", 0.0047, 0.802, 0.7042], ["Cl", "2i", 0.0826, 0.337, 0.8374], ["Cl", "2i", 0.4979, 0.2024, 0.2909]], "relaxed_in": "r²SCAN+rVV10", "starting_structure": "a measured one from the Crystallography Open Database"}, "values": {"electron_mass_mₑ": 29, "electron_masses_by_direction_mₑ": {"at 18° from the normal to the ab plane": 14, "along a": 33, "normal to the ac plane": "over 50"}, "electron_density_of_states_mass_mₑ": 10, "effective_density_of_conduction_states_at_300_K_per_cm3": 8e+20, "conduction_bottom_at": "zone-boundary point k = (0, 0, 0.5)", "distance_to_the_next_conduction_band_of_its_spin_eV": 0.26, "distance_to_the_conduction_bottom_of_the_other_spin_eV": 1.04, "hole_mass_mₑ": 7.3, "hole_masses_by_direction_mₑ": {"at 19° from the normal to the ab plane": 3.2, "at 2° from a": 12, "normal to the ac plane": "over 50"}, "hole_density_of_states_mass_mₑ": 5.9, "effective_density_of_valence_states_at_300_K_per_cm3": 3.6e+20, "valence_top_at": "Γ", "distance_to_the_next_valence_band_of_its_spin_eV": 0.19, "distance_to_the_valence_top_of_the_other_spin_eV": 0.83}, "ground_state": {"method": "r²SCAN+rVV10", "program": "dft", "energy_above_hull_meV_per_atom": 9, "magnetic_order": "ferromagnetic", "kind_of_order_is_decided_in_this_method": false}, "notes_on_the_results": {"notes": ["Electrons, whose edge lies at the zone-boundary point k = (0, 0, 0.5): 14.1 mₑ at 18° from the normal to the ab plane, 33.0 along a and 490 normal to the ac plane, with a harmonic mean of 29.0. Their density-of-states mass, that of one band with both spins which would hold as many carriers as all their valleys do, is 10.1 mₑ. At the edge's own wavevector, the next band of its spin lies 0.47 eV higher. Among the states within 0.1 eV of the edge, that vertical distance falls to about 0.26 eV. The other spin's edge lies about 1.04 eV higher.", "Holes, whose edge lies at Γ: 3.24 mₑ at 19° from the normal to the ab plane, 11.8 at 2° from a and 59 normal to the ac plane, with a harmonic mean of 7.31. Their density-of-states mass, that of one band with both spins which would hold as many carriers as all their valleys do, is 5.95 mₑ. At the edge's own wavevector, the next band of its spin lies 0.31 eV lower. Among the states within 0.1 eV of the edge, that vertical distance falls to about 0.19 eV. The other spin's edge lies about 0.83 eV lower.", "HSE06 puts the valence top at zone-boundary point k = (0, 0.5, 0), so the holes' masses may differ from these.", "The gap of these bands, 1.15 eV, is well under HSE06's, 2.92, so their edges may be other states than the real ones, or have other shapes.", "The remaining notes are on the crystal's structure and ground state.", "Its volume ends 6% smaller than in the measured structure from which it began, which is beyond the usual error.", "The crystal's relaxation began in space group C2/m with 9 atoms in the primitive cell, and didn't keep that symmetry.", "The crystal lies 9 meV per atom above another structure of this formula, one from Alexandria in space group P2_1/c.", "The ground state's moments on plutonium are the spins alone, without the orbital moments that spin–orbit coupling brings. The real moments on plutonium, and their order, may be quite different, or they may vanish.", "The magnetic order is undecided, since the lowest states are too close to rank with confidence. The spins lie 7.1 Å or more apart and hardly couple, so they would be paramagnetic at all but the lowest temperatures.", "The gap depends on the order: in r²SCAN+rVV10 and on the same k-points, another state, with opposed spins and no net moment, has a gap that is 0.06 eV wider."], "on_the_method": {"known_error": "We have no test on magnets or on bands as narrow as its electrons' and holes', whose masses depend strongly on the functional, and whose real carriers often hop as small polarons."}}, "run_times": {"this_property": ["r²SCAN+rVV10 single point with band energies, 5 runs (9 atoms, 168 k-points, spin-polarised): from 52 s (bands at 20 k-points) to 80 s (bands at 306 k-points) on 16 vCPUs (AMD EPYC), summing to 5.7 min.", "BoltzTraP2, band interpolation and Boltzmann transport (9 atoms, 6 bands, 398 irreducible k-points): 8 s on 4 vCPUs (AMD EPYC).", "Together these used 91 vCPU-minutes."]}}